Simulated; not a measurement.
{"formula": "MgNi2Sn", "space_group": "P6_3/mmc", "property": "electric field gradients and quadrupole couplings", "method": {"name": "r²SCAN", "program": "our DFT code", "known_error": "In our tests on 74 crystals, 83 quadrupole couplings of various elements lay typically 10% from the measured ones, and within 25% four times in five, though small ones can be far off."}, "notes": ["The gradients are for atoms at rest. Vzz is the tensor's principal value of largest size. A coupling is the size of eQVzz/h, for the isotope's tabulated quadrupole moment Q (Stone, IAEA, INDC(NDS)-0833, 2021).", "Spin–orbit coupling is left out, which can move the gradients at and beside Sn. In our tests it moved some heavy elements' by next to nothing, and Bi's in Bi₂Se₃ by over half.", "The gradient at Ni is less sure than the known error says. In our repeats of gradients over 0.3 × 10²¹ V/m² that passed our other checks, our DFT code's and VASP's sizes differed by over a quarter at 17 of 48 sites of Ni and 12 of 44 of Ir, against 4% of all others."], "caution": "Some of these results are doubtful; see the notes after them.", "values": {"sites": {"Mg": {"Vzz_1e21_V_per_m2": 2.9, "asymmetry": 0.0, "Vzz_axis": "along c", "isotope": "25Mg", "quadrupole_coupling_size_MHz": 14.0, "highest_NQR_line_MHz": 4.19}, "Ni": {"Vzz_1e21_V_per_m2": -0.88, "asymmetry": 0.0, "isotope": "61Ni", "quadrupole_coupling_size_MHz": 3.45, "highest_NQR_line_MHz": 1.72}, "Sn": {"Vzz_1e21_V_per_m2": -12.6, "asymmetry": 0.0}}}, "structure": {"cell": {"a": 4.259, "c": 7.558}, "sites": [["Mg", "2a", 0, 0, 0], ["Ni", "4f", "1/3", "2/3", 0.5899], ["Sn", "2c", "1/3", "2/3", 0.25]], "relaxed_in": "r²SCAN", "starting_structure": "a calculated one from the Open Quantum Materials Database"}, "ground_state": {"method": "r²SCAN", "program": "our DFT code", "energy_above_hull_meV_per_atom": 11, "magnetic_order": "none"}, "notes_on_the_results": {"notes": ["At Ni and Sn, a coarser mesh of k-points may change the gradient by up to a quarter, or by 0.04 × 10²¹ V/m² where it is small."]}, "run_times": {"this_property": ["Our DFT code, r²SCAN single point with electric field gradients (8 atoms, 3,971 k-points): 14 s on 16 vCPUs (AMD EPYC).", "Our DFT code, r²SCAN single point with electric field gradients (8 atoms, 2,025 k-points): 25 s on 4 vCPUs (AMD EPYC).", "Together these used 5.4 vCPU-minutes."]}}